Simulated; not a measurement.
{"formula": "C11H11ClN2O4", "space_group": "P2_1", "property": "orbital make-up of the electronic states", "method": {"name": "r²SCAN+rVV10, with Löwdin's projections of the states", "program": "our DFT code", "known_error": "In our tests on 61 crystals, our DFT code and VASP agreed within 0.05 eV on a centre and 1 point on a share nine times in ten, but another choice of orbitals often changes a share by 10 to 60% of itself, and typically moves a centre by 0.1 eV, or by 0.3 for an early metal's d and 0.7 for a metal's p."}, "notes": ["Our DFT code projects the states on free atoms' orbitals, made orthogonal by Löwdin's method, and our own script averages over energy, so counts and shares are approximate.", "A shell's centre is the mean energy of the middle 80% of its filled states, over all its element's atoms, and its marks are the means around their 10% and 90% points. Its count includes its share of the bonds, so a formally empty shell has one too.", "Energies are from the valence-band top, and states are counted down to −12 eV. A shell may have gaps between its marks, so its centre is a mean and needn't be a level. Weight in a distant band can pull a mark far out, and the centre too.", "The shares of the highest filled and the lowest empty state are means over any states that are degenerate with them. Those within 0.3 eV can differ, since a flatter band nearby can outweigh that state.", "The rest of the states lies in shells that aren't named, such as most elements' outer s, or in no orbital, as between the atoms.", "The remaining notes are on the crystal's structure and ground state.", "In a crystal of molecules, the gap in r²SCAN+rVV10 was typically 35 to 45% narrower than by G₀W₀ in our tests."], "caution": "Some of these results are doubtful; see the notes after them.", "values": {"filled_shells": {"C 2p": {"electrons_per_atom": 2.6, "centre_eV": -5.26, "lower_mark_eV": -9.8, "upper_mark_eV": -1.3}, "H 1s": {"electrons_per_atom": 0.6, "centre_eV": -6.36, "lower_mark_eV": -10.0, "upper_mark_eV": -2.6}, "O 2p": {"electrons_per_atom": 4.6, "centre_eV": -3.4, "lower_mark_eV": -8.0, "upper_mark_eV": -0.5}, "N 2p": {"electrons_per_atom": 4.1, "centre_eV": -5.47, "lower_mark_eV": -9.5, "upper_mark_eV": -1.0}, "Cl 3p": {"electrons_per_atom": 5.1, "centre_eV": -3.07, "lower_mark_eV": -6.4, "upper_mark_eV": -1.2}}, "shares_within_0.3_eV_of_the_valence_band_top_percent": {"O 2p": 74, "C 2p": 12, "N 2p": 5, "H 1s": 4, "Cl 3p": 1, "the rest": 4}, "shares_within_0.3_eV_of_the_conduction_band_bottom_percent": {"C 2p": 87, "Cl 3p": 2, "O 2p": 2, "H 1s": 1, "the rest": 8}, "shares_of_the_highest_filled_state_percent": {"O 2p": 76, "C 2p": 12, "N 2p": 5, "H 1s": 3, "the rest": 4}, "shares_of_the_lowest_empty_state_percent": {"C 2p": 88, "O 2p": 1, "Cl 3p": 1, "H 1s": 1, "the rest": 8}}, "structure": {"cell": {"a": 9.061, "b": 4.678, "c": 12.879, "beta": 94.4}, "sites": [["C", "2a", 0.0409, 0, 0.118], ["C", "2a", 0.0978, 0.3342, 0.8568], ["C", "2a", 0.1507, 0.589, 0.5083], ["C", "2a", 0.1514, 0.5144, 0.7009], ["C", "2a", 0.1992, 0.5238, 0.4111], ["C", "2a", 0.2011, 0.4362, 0.5965], ["C", "2a", 0.2422, 0.5099, 0.8727], ["C", "2a", 0.3009, 0.3042, 0.4048], ["C", "2a", 0.2996, 0.2103, 0.5875], ["C", "2a", 0.3505, 0.1443, 0.4916], ["C", "2a", 0.3626, 0.3249, 0.9264], ["H", "2a", 0.073, 0.7627, 0.5154], ["H", "2a", 0.0733, 0.6947, 0.696], ["H", "2a", 0.1027, 0.1299, 0.8972], ["H", "2a", 0.1537, 0.6215, 0.1081], ["H", "2a", 0.1595, 0.6419, 0.3422], ["H", "2a", 0.226, 0.6987, 0.9204], ["H", "2a", 0.2552, 0.9401, 0.0925], ["H", "2a", 0.3346, 0.0812, 0.655], ["H", "2a", 0.4277, -0.0292, 0.4836], ["H", "2a", 0.4538, 0.2568, 0.7903], ["H", "2a", 0.4673, 0.56, 0.1025], ["O", "2a", 0.0405, 0.2634, 0.1141], ["O", "2a", 0.0882, 0.2739, 0.7474], ["O", "2a", 0.276, 0.5883, 0.7705], ["O", "2a", 0.3621, 0.2829, 0.0216], ["N", "2a", 0.16, 0.8386, 0.1067], ["N", "2a", 0.4585, 0.2063, 0.8665], ["Cl", "2a", 0.3709, 0.2279, 0.2861]], "relaxed_in": "r²SCAN+rVV10", "starting_structure": "a measured one from the Crystallography Open Database"}, "ground_state": {"method": "r²SCAN+rVV10", "program": "our DFT code", "energy_above_hull_meV_per_atom": 255, "magnetic_order": "none"}, "notes_on_the_results": {"notes": ["What a shell has below the lowest energy that is counted, as in the 2s bands of N, O and F, is left out, so its count can be short. That limit may run through a band here, so the marks and centres of H 1s may depend on it.", "The remaining notes are on the crystal's structure and ground state.", "Its volume ends 7% smaller than in the measured structure from which it began. The calculation leaves out thermal and zero-point expansion."]}, "run_times": {"this_property": ["Our DFT code, r²SCAN+rVV10 single point with density of states (58 atoms, 54 k-points, 360-point k-mesh for the density of states): 4.5 min on 16 vCPUs (Intel Xeon)."]}}